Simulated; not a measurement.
{"formula": "KCdUCl6", "space_group": "P-31c", "property": "Bader charges", "method": {"name": "r²SCAN+U (U = 1 eV on uranium), with Bader's analysis of the density", "program": "our DFT code", "known_error": "In our tests on over 100 crystals, our DFT code's and VASP's mean charges of an element differed by 0.01 e in the median, and by about 0.3 e at most, in perchlorates, where our DFT code's match a calculation with all the electrons."}, "notes": ["A Bader charge is not an oxidation state: in a salt it's usually smaller, and in an alloy it also counts how the atoms share the space.", "Our own script averages the atoms' charges, and gives any maximum of the density on a bond between two like atoms of a non-metal or metalloid to those atoms.", "The values leave out spin–orbit coupling.", "The remaining notes are on the crystal's structure and ground state.", "The ground state's moments on uranium are the spins alone, without the orbital moments that spin–orbit coupling brings. The real moments on uranium, and their order, may be quite different, or they may vanish.", "In our tests on UO₂, CeO₂ and CeF₃, the gap in r²SCAN+U was about 1 to 3 eV too narrow (against the measured gaps in Chen and Kaltsoyannis, J. Phys. Chem. C 126, 11426, 2022; Lukens et al., Chemical Science, 2023; and Itoh et al., Journal of Luminescence, 2009).", "With spin–orbit coupling a gap in r²SCAN+U is usually too narrow, so it needn't be nearer the real one than the gap without.", "r²SCAN+U can choose the wrong magnetic order, or give one to a crystal that really has none."], "caution": "The crystal's structure or ground state is in some doubt; see the notes after the results.", "values": {"mean_charges_e": {"K": 0.89, "Cd": 1.24, "U": 2.15, "Cl": -0.71}, "mean_basin_volumes_Å3": {"K": 22.7, "Cd": 16.0, "U": 22.0, "Cl": 36.0}}, "structure": {"cell": {"a": 7.041, "c": 13.439}, "sites": [["K", "2b", 0, 0, 0], ["Cd", "2c", "1/3", "2/3", 0.25], ["U", "2d", "2/3", "1/3", 0.25], ["Cl", "12i", 0.0144, 0.3725, 0.1363]], "relaxed_in": "r²SCAN+U (U = 1 eV on uranium)", "starting_structure": "a calculated one from the Alexandria database"}, "ground_state": {"method": "r²SCAN+U", "program": "our DFT code", "energy_above_hull_meV_per_atom": 42, "magnetic_order": "ferromagnetic", "kind_of_order_is_decided_in_this_method": false}, "notes_on_the_results": {"notes": ["The basins leave out 4% of the cell, where the density is under 0.001 electrons per bohr³.", "The remaining notes are on the crystal's structure and ground state.", "The magnetic order is undecided, since the lowest states are too close to rank with confidence. The spins lie 7.0 Å or more apart and hardly couple, so they would be paramagnetic at all but the lowest temperatures."]}, "run_times": {"this_property": ["Our DFT code, r²SCAN+U single point with Bader charges (18 atoms, 75 k-points, spin-polarised): 40 s on 16 vCPUs (Intel Xeon)."]}}